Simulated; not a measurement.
{"material": "amorphous SiO₂/largely crystalline HfO₂ with an oxide layer of 50% Dy and 50% Po", "family": "dipole layers between amorphous silica and largely crystalline hafnia", "design": {"dopant": "Dy", "codopant": "Po", "share": 50}, "added_cations_1e14_per_cm2": {"Dy": 3.63, "Po": 3.63}, "method": "Learned potentials made this structure. NEP89 quenched the two films, and PET-MAD relaxed them, and then, with every mass set to 25 u, melted the middle of the stack at 5000 K, held it at 3200 K for 4.5 ps, cooled it to 1400 K in 9 ps and then to 100 K, and relaxed it. r²SCAN in our DFT code at 500 eV (PAW, Γ point, dipole correction) then relaxed it for up to 12 steps, towards 0.12 eV/Å. Atoms tagged 0 stayed where the potentials put them, and those tagged 2 moved as one body. The undoped stacks' and crystalline oxides' values were calculated beforehand in our DFT code, with the same PAW files. A threshold shift is the vacuum step of a blank, which is the same stack with a layer of HfO₂, less this stack's. The learned potential is poor for open 4f shells, so it melted Y in place of Dy, and only the DFT relaxation tells the two apart. There Dy is trivalent, with its 4f electrons held in the core, so their levels are left out of the gap.", "check_against_measurements": "This method missed its check: for six elements, differences between mean shifts were 0.32 V off, where 0.25 was allowed and predicting no change gives 0.44. That supports a large change's direction, and not its size. The other quantities are unchecked. Measured with Dy alone, in other stacks: about −0.25 V from a 1 nm cap, of which an unknown share reached the interface (Van Elshocht et al., Journal of Vacuum Science and Technology B 27, 209, 2009). No measured shift was compared for Po.", "limits": "There is no silicon channel, gate metal or fixed charge, and the layer was put at the interface by hand. The potentials have no explicit long-range electrostatics. PET-MAD's energies favour large dipoles more than r²SCAN's do, so it probably exaggerates differences between layers. The slab's free faces can set its gap. The melt's height is fixed by an assumed volume for each oxide, which the added thickness mostly repeats.", "note": "This is one small glass. Its step scatters from glass to glass by 0.6 to 1.2 V, depending on the layer, so only the mean of many is a prediction. A state's shares are as our DFT code divides it among the atoms, and another division would give other shares.", "caution": "Some of these results are doubtful; see the notes after them.", "zero_of_the_shifts": "The blank only adds HfO₂ to HfO₂, which should shift nothing, yet its vacuum step lies 0.26 ± 0.05 V from that of the stack with no layer, for an unknown cause. So the zero of these shifts is unsure by about that much, and those from the blank were mostly more negative than the measured ones.", "threshold_shift_of_all_cells_V": {"mean": -0.681, "standard_error": 0.073, "cells": 126, "mean_from_the_stack_with_no_layer": -0.402}, "r2SCAN": {"vacuum_step_hafnia_less_silica_eV": -0.673, "slab_gap_eV": 3.555, "highest_filled_state_shares": {"O": 0.94, "Si": 0.0, "Hf": 0.03, "Po": 0.02, "Dy": 0.01}, "lowest_empty_state_shares": {"O": 0.49, "Si": 0.03, "Hf": 0.01, "Po": 0.46, "Dy": 0.0}, "threshold_shift_V": -0.243, "largest_force_left_eV_per_angstrom": 0.526, "dopants": {"Dy": {"effective_coordination_number": 6.29, "oxygen_bond_angstrom": 2.317, "share_of_its_oxygens_on_Si": 0.28, "share_of_its_oxygens_on_Hf": 0.92}, "Po": {"effective_coordination_number": 3.67, "oxygen_bond_angstrom": 2.072, "share_of_its_oxygens_on_Si": 0.53, "share_of_its_oxygens_on_Hf": 0.6}}, "Si_O_Si_bridges": 40, "oxygens_on_one_Si": 16, "O_O_bonds": 0}, "structure_from_the_learned_potentials": {"cell_angstrom": [10.5, 10.5, 30.0], "elements": "O O O O O O O O O O Si O O Si O Si O Si Si Si O O Si O Si Si O O O O O O O O O Si Si Si Si O O O O Si Si Si Si O O O O O O Si O Si Si Si O Si Si O O O Si O O O O O O O O O Hf O O Hf O O O O Hf Hf O Hf Hf O O O O O O O Hf Hf Hf O O O Hf O O O O Hf O O O O O Hf Hf O O O O Hf O O O Hf Hf O O Hf Hf O O O Hf O Hf O O Hf Hf O Hf O Hf O O O O Po O O O Dy Po O Po Dy Po Dy O Dy O O O O O O O O", "tags": "1111110101100110011011001100011111101000000011001010110101000101010000002122121222221111211211111221122111122212122222112121221122222111112122111111111111111111111111", "positions_angstrom": [[6.884, 7.395, 15.67], [5.751, 3.994, 12.152], [8.971, 10.065, 10.844], [1.118, 0.378, 10.317], [10.013, 4.855, 11.207], [1.057, 7.158, 16.98], [4.453, 9.65, 7.013], [7.618, 0.937, 12.678], [8.537, 1.467, 6.564], [8.748, 7.018, 11.103], [1.905, 4.313, 13.62], [7.376, 3.233, 5.251], [0.946, 4.693, 7.253], [3.274, 1.792, 12.911], [6.172, 10.442, 10.744], [6.876, 3.673, 9.175], [5.668, 2.308, 6.776], [3.456, 0.92, 17.599], [1.391, 1.984, 10.53], [7.638, 4.477, 6.292], [7.549, 4.743, 10.18], [6.96, 2.136, 9.68], [7.037, 1.801, 6.036], [3.736, 7.984, 9.072], [9.918, 3.58, 12.277], [10.202, 10.25, 9.809], [4.227, 7.091, 6.665], [0.634, 2.072, 6.844], [2.06, 8.692, 7.146], [5.225, 6.519, 11.117], [5.839, 4.274, 16.554], [2.228, 5.374, 14.767], [2.09, 1.423, 18.2], [0.083, 2.399, 11.402], [4.86, 1.515, 12.922], [10.15, 5.696, 7.277], [8.051, 7.387, 12.566], [1.544, 3.213, 7.582], [5.978, 0.838, 9.423], [6.539, 0.26, 5.659], [0.088, 8.867, 8.979], [5.784, 6.479, 8.642], [7.687, 3.846, 7.79], [4.573, 2.698, 7.902], [5.619, 5.61, 12.436], [4.54, 6.643, 9.668], [0.469, 8.68, 7.397], [9.09, 5.178, 6.152], [3.259, 5.619, 9.702], [5.279, 3.87, 8.817], [1.656, 8.412, 14.582], [10.352, 9.984, 6.621], [4.64, 8.76, 14.386], [7.526, 10.216, 11.636], [9.738, 0.863, 8.751], [8.568, 7.49, 15.488], [5.798, 6.813, 7.034], [8.904, 5.618, 10.277], [4.536, 1.378, 8.858], [9.944, 0.983, 7.151], [3.575, 8.362, 7.483], [7.075, 6.164, 12.892], [6.461, 5.6, 6.205], [8.409, 3.435, 12.709], [6.073, 9.755, 6.876], [3.159, 10.253, 16.47], [9.519, 5.755, 8.77], [6.605, 8.215, 6.724], [3.15, 3.108, 7.241], [6.627, 10.364, 8.292], [1.504, 2.949, 9.17], [10.481, 7.232, 6.879], [4.703, 1.398, 22.932], [9.364, 8.139, 19.946], [1.201, 8.119, 24.321], [1.198, 9.373, 22.738], [9.071, 8.624, 16.512], [6.45, 5.534, 23.221], [8.143, 2.191, 16.893], [1.203, 6.647, 22.933], [6.449, 4.16, 24.691], [8.197, 9.375, 22.738], [9.95, 5.536, 23.221], [4.702, 2.867, 24.323], [0.328, 4.537, 18.333], [6.917, 5.734, 17.15], [8.805, 0.203, 16.825], [9.89, 5.414, 21.092], [8.2, 6.65, 22.931], [8.196, 5.131, 18.664], [2.943, 3.085, 13.914], [1.204, 4.122, 22.741], [6.546, 5.337, 21.135], [1.2, 6.801, 19.722], [1.134, 4.625, 20.228], [0.925, 1.141, 19.823], [4.663, 9.73, 20.516], [2.952, 1.72, 24.749], [2.95, 4.161, 24.699], [7.748, 2.772, 19.498], [1.65, 10.229, 15.098], [9.946, 1.721, 24.748], [2.952, 6.971, 24.749], [2.086, 2.826, 20.308], [6.876, 10.447, 15.899], [3.238, 7.25, 14.226], [10.14, 2.989, 20.253], [6.45, 9.411, 24.696], [8.201, 1.403, 22.922], [4.701, 6.65, 22.93], [3.201, 0.675, 21.137], [9.948, 0.285, 23.222], [9.385, 3.033, 18.277], [6.449, 6.968, 24.748], [9.95, 6.971, 24.747], [4.707, 9.374, 22.736], [4.698, 4.122, 22.74], [2.95, 0.285, 23.221], [6.258, 8.381, 20.389], [8.838, 6.076, 16.257], [1.2, 1.398, 22.938], [3.877, 2.862, 21.102], [4.702, 8.119, 24.321], [4.567, 0.198, 18.633], [2.951, 9.412, 24.69], [8.2, 2.869, 24.317], [0.684, 8.537, 20.736], [6.387, 0.322, 21.138], [8.201, 4.127, 22.735], [6.455, 1.718, 24.746], [8.2, 8.119, 24.322], [9.949, 4.162, 24.692], [6.453, 0.282, 23.22], [3.191, 5.415, 18.388], [10.056, 1.15, 18.314], [8.186, 4.331, 20.643], [7.898, 9.547, 20.384], [10.394, 0.389, 15.624], [1.2, 2.871, 24.325], [5.033, 3.019, 19.676], [2.951, 5.533, 23.226], [9.946, 9.412, 24.693], [10.015, 10.472, 21.081], [2.665, 7.481, 12.19], [0.341, 3.871, 13.581], [1.739, 6.321, 10.919], [4.254, 2.18, 16.951], [7.312, 8.8, 12.372], [8.982, 7.548, 13.911], [4.882, 6.397, 20.19], [2.718, 7.379, 17.973], [3.084, 5.034, 21.131], [6.614, 2.572, 13.419], [9.917, 6.665, 18.239], [5.5, 8.959, 16.169], [3.714, 4.43, 16.433], [2.75, 2.119, 11.394], [6.23, 1.879, 18.165], [5.756, 6.779, 18.242], [1.424, 9.661, 19.436], [3.541, 8.114, 20.478], [3.825, 6.872, 16.194], [2.39, 0.607, 13.522], [7.681, 10.374, 18.608], [2.206, 4.748, 12.071], [4.595, 5.846, 13.623]]}, "structure_after_r2SCAN": {"cell_angstrom": [10.5, 10.5, 30.0], "elements": "O O O O O O O O O O Si O O Si O Si O Si Si Si O O Si O Si Si O O O O O O O O O Si Si Si Si O O O O Si Si Si Si O O O O O O Si O Si Si Si O Si Si O O O Si O O O O O O O O O Hf O O Hf O O O O Hf Hf O Hf Hf O O O O O O O Hf Hf Hf O O O Hf O O O O Hf O O O O O Hf Hf O O O O Hf O O O Hf Hf O O Hf Hf O O O Hf O Hf O O Hf Hf O Hf O Hf O O O O Po O O O Dy Po O Po Dy Po Dy O Dy O O O O O O O O", "tags": "1111110101100110011011001100011111101000000011001010110101000101010000002122121222221111211211111221122111122212122222112121221122222111112122111111111111111111111111", "positions_angstrom": [[6.817, 7.816, 15.199], [5.746, 3.971, 12.263], [8.911, 10.041, 10.798], [1.077, 0.396, 10.365], [9.923, 4.938, 11.243], [1.197, 8.616, 16.544], [4.453, 9.65, 7.013], [7.616, 0.941, 12.618], [8.537, 1.467, 6.564], [8.661, 7.105, 10.9], [1.849, 4.531, 13.39], [7.376, 3.233, 5.251], [0.946, 4.693, 7.253], [3.238, 1.953, 13.008], [6.082, 10.479, 10.75], [6.876, 3.673, 9.175], [5.668, 2.308, 6.776], [3.628, 1.463, 16.99], [1.371, 2.008, 10.564], [7.638, 4.477, 6.292], [7.506, 4.751, 10.18], [6.972, 2.132, 9.659], [7.037, 1.801, 6.036], [3.736, 7.984, 9.072], [9.863, 3.619, 12.279], [10.184, 10.252, 9.817], [4.227, 7.091, 6.665], [0.634, 2.072, 6.844], [2.06, 8.692, 7.146], [5.155, 6.402, 11.107], [5.952, 4.781, 16.416], [2.131, 5.796, 14.322], [2.244, 2.05, 17.489], [0.037, 2.477, 11.358], [4.802, 1.571, 13.069], [10.15, 5.696, 7.277], [7.993, 7.458, 12.36], [1.544, 3.213, 7.582], [5.978, 0.838, 9.423], [6.539, 0.26, 5.659], [0.088, 8.867, 8.979], [5.784, 6.479, 8.642], [7.687, 3.846, 7.79], [4.573, 2.698, 7.902], [5.643, 5.572, 12.456], [4.516, 6.613, 9.645], [0.469, 8.68, 7.397], [9.09, 5.178, 6.152], [3.263, 5.562, 9.465], [5.279, 3.87, 8.817], [1.633, 8.688, 13.877], [10.352, 9.984, 6.621], [4.617, 9.117, 13.76], [7.463, 10.232, 11.584], [9.738, 0.863, 8.751], [8.486, 7.883, 15.101], [5.798, 6.813, 7.034], [8.847, 5.634, 10.248], [4.536, 1.378, 8.858], [9.944, 0.983, 7.151], [3.575, 8.362, 7.483], [7.125, 6.183, 12.781], [6.461, 5.6, 6.205], [8.393, 3.425, 12.775], [6.073, 9.755, 6.876], [3.404, 10.576, 16.107], [9.519, 5.755, 8.77], [6.605, 8.215, 6.724], [3.15, 3.108, 7.241], [6.627, 10.364, 8.292], [1.504, 2.949, 9.17], [10.481, 7.232, 6.879], [4.899, 2.155, 22.376], [9.56, 8.911, 19.428], [1.396, 8.876, 23.766], [1.394, 10.13, 22.183], [8.888, 9.023, 16.183], [6.645, 6.292, 22.665], [8.182, 2.731, 16.21], [1.399, 7.405, 22.378], [6.645, 4.917, 24.136], [8.392, 10.132, 22.183], [10.146, 6.294, 22.666], [4.898, 3.625, 23.767], [0.204, 5.373, 17.643], [6.863, 6.407, 16.864], [8.725, 0.751, 16.324], [10.146, 6.121, 20.523], [8.396, 7.408, 22.376], [8.147, 6.377, 18.406], [3.0, 3.438, 13.795], [1.399, 4.879, 22.186], [6.721, 6.086, 20.638], [1.316, 7.553, 19.083], [1.316, 5.363, 19.43], [1.068, 1.893, 19.155], [4.815, 10.531, 19.989], [3.148, 2.477, 24.193], [3.146, 4.918, 24.144], [7.898, 3.749, 18.701], [1.527, 10.18, 15.094], [10.141, 2.479, 24.193], [3.148, 7.729, 24.194], [2.248, 3.57, 19.614], [6.795, 10.987, 15.348], [3.217, 7.599, 13.668], [10.302, 3.721, 19.496], [6.646, 10.169, 24.141], [8.396, 2.16, 22.367], [4.896, 7.407, 22.374], [3.393, 1.463, 20.585], [10.144, 1.042, 22.666], [9.504, 3.695, 17.546], [6.645, 7.726, 24.192], [10.146, 7.728, 24.192], [4.902, 10.132, 22.181], [4.893, 4.88, 22.185], [3.146, 1.043, 22.666], [6.4, 9.108, 19.87], [8.804, 6.496, 15.865], [1.395, 2.155, 22.383], [3.983, 3.656, 20.564], [4.898, 8.876, 23.765], [4.746, 0.918, 18.107], [3.146, 10.17, 24.134], [8.396, 3.626, 23.762], [0.904, 9.321, 20.195], [6.572, 1.068, 20.587], [8.396, 4.884, 22.18], [6.651, 2.476, 24.19], [8.395, 8.877, 23.767], [10.144, 4.92, 24.137], [6.648, 1.04, 22.665], [2.805, 5.866, 17.668], [10.167, 1.846, 17.652], [8.411, 5.171, 20.052], [8.058, 10.241, 19.907], [10.306, 0.534, 15.188], [1.396, 3.628, 23.77], [5.186, 3.714, 19.185], [3.147, 6.29, 22.67], [10.141, 10.17, 24.138], [10.229, 11.244, 20.504], [2.669, 7.467, 11.66], [0.342, 3.96, 13.531], [1.678, 6.252, 10.548], [4.445, 2.653, 16.226], [7.137, 8.796, 12.22], [9.029, 7.813, 13.568], [5.061, 7.258, 19.881], [2.858, 7.929, 17.518], [3.26, 5.812, 20.514], [6.635, 2.505, 13.508], [9.99, 7.545, 17.646], [5.393, 9.441, 15.545], [3.82, 4.935, 15.775], [2.716, 2.14, 11.45], [6.29, 2.683, 17.601], [5.456, 7.426, 17.745], [1.626, 10.434, 18.892], [3.624, 8.943, 19.998], [3.758, 7.422, 15.665], [2.278, 0.942, 13.765], [7.806, 11.071, 18.136], [2.095, 4.779, 11.792], [4.652, 5.94, 13.67]]}, "notes_on_the_results": {"known_limit": "Where our DFT code holds a lanthanide's 4f shell in the core, it uses pslibrary's PAW files with an added f projector. That projector was set by agreement with VASP, so a repeat in VASP isn't wholly independent. "}, "run_times": ["melt and quench of 2 cells with the learned potential PET-MAD, 64 runs (166 atoms): 2,064 to 7,037 s each on 4 vCPUs (AMD EPYC, Intel Xeon).", "r²SCAN relaxation in our DFT code, 128 runs (166 atoms): 518 to 2,985 s each on 16 vCPUs (AMD EPYC, Intel Xeon).", "HSE06 single point in our DFT code, 4 runs (166 atoms): 875 to 1,582 s each on 16 vCPUs (AMD EPYC, Intel Xeon)."]}